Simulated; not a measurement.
{"formula": "CaCdSnCl6", "space_group": "P-31c", "property": "Mössbauer parameters", "of": {"nucleus": "119Sn"}, "method": {"name": "r²SCAN+rVV10", "program": "dft", "known_error": "In our tests its isomer shifts missed 27 measured ones by 0.12 mm/s on average, and its splittings were typically a quarter off, and too large for tin(II)."}, "notes": ["The parameters are for atoms at rest. Velocities are for the γ ray of 23.87 keV. The splitting has the sign of eQVzz, for the excited level's tabulated quadrupole moment Q of −132 mb (Stone, IAEA, INDC(NDS)-0833, 2021).", "The isomer shift is against CaSnO₃ or SnO₂, from the density at the nucleus by a straight line that is fitted to the measured shifts of 27 sites. How well it ranks similar crystals hasn't been tested.", "Spin–orbit coupling is left out, which can move the gradients at and beside Sn. In our tests it moved some heavy elements' by next to nothing, and Bi's in Bi₂Se₃ by over half.", "The remaining notes are on the crystal's structure and ground state.", "The gap of a halide in r²SCAN+rVV10 is typically 25 to 35% too narrow, by our tests."], "structure": {"cell": {"a": 6.815, "c": 12.186}, "sites": [["Ca", "2c", "1/3", "2/3", 0.25], ["Cd", "2d", "2/3", "1/3", 0.25], ["Sn", "2b", 0, 0, 0], ["Cl", "12i", 0.0107, 0.3547, 0.6273]], "relaxed_in": "r²SCAN+rVV10", "starting_structure": "a calculated one from the Alexandria database"}, "values": {"sites": {"Sn": {"isomer_shift_mm_per_s": 4.38, "quadrupole_splitting_mm_per_s": -0.04, "Vzz_1e21_V_per_m2": 0.49, "asymmetry": 0, "Vzz_axis": "along c"}}}, "ground_state": {"method": "r²SCAN+rVV10", "program": "dft", "energy_above_hull_meV_per_atom": 38, "magnetic_order": "none"}, "notes_on_the_results": {"notes": ["By Löwdin's projections, Sn's valence shell holds 1.96 s and 1.24 p electrons, of which the p orbital along the axis of Vzz holds 0.41 electrons, and the two across it 0.42 each on average. These counts move charge from anions to cations, so they compare only between sites with like neighbours, and to about 0.03 electron. In our tests an imbalance of under 0.2 electron followed the gradient poorly. In a few test crystals an s electron was worth about +3.6 mm/s of shift, and a p electron −0.4."]}, "run_times": {"this_property": ["r²SCAN+rVV10 single point with electric field gradients (18 atoms, 75 k-points): 29 s on 4 vCPUs (Intel Xeon).", "r²SCAN+rVV10 single point (18 atoms, 75 k-points): 56 s on 4 vCPUs (Intel Xeon).", "Together these used 5.7 vCPU-minutes."]}}